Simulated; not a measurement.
{"title": "The resistivity that dilute Ag adds to Ta", "method": "Plane-wave PAW DFT in our DFT code, at 570 eV with a Fermi–Dirac smearing of 0.1 eV. In a small cell of 64 sites, r²SCAN relaxed each defect from one or more shaken starts with no symmetry, and the lowest end was searched for lower electronic and magnetic states in each functional but LAK, which is run without spin, and only where r²SCAN finds no moment. A moment that gains under 0.01 eV is dropped. That form, and up to two within 0.2 eV of it, were then relaxed with their symmetry held in a large cell of 216 sites at the crystal's own lattice, which chose between them. The resistivity is that of a lone defect in the infinite metal, to all orders in the large cell's self-consistent potential (on 4×4×4 k-points), and is averaged over its equivalent sites and orientations. One at.% is one defect for each 100 of the crystal's atoms. PBEsol, RPBE and LAK take the same structure, scaled to their own volume of the crystal. It's the cold, dilute limit, with no phonons, clusters or Kondo effect, and with no spin–orbit coupling unless that is named.", "our tests": "In our r²SCAN tests on about ten symmetric defects in six good metals, a denser mesh or a smearing of 0.04 eV changed the resistivity by at most 2%, and a cell of half the size by at most 4% (or 5% for one very weak scatterer). On 28 impurities' places, about twice as many fresh starts of the same kinds found nothing lower by more than about 0.01 eV, but other kinds of start often did. The functionals' spread is no bound on the error. Where H, B, C, N, O, F, P, S, Cl or Ar stands for a host atom, it was also searched from farther off that site. That found a lower form or pair at about one site in five, as their records say. Other guests had that search only in a few roomy hosts. About 600 of the searched sites also had a wider search in VASP, which led to a still lower form or pair at about 4% of them, so some of the rest probably have one too.", "lab check": "This method passed its lab check on elemental metals. The main method differed from the measured residual resistivities of 67 solutes and vacancies, in 12 elemental metals, by 30% on average, where our limit for passing is 35%. The 6 vacancies were off by a factor of 1.6 on average (5 too high), and the 12 solutes in cobalt by a factor of 1.6 on average (11 too low). The worst was a magnetic solute, too low by a factor of 4.9 in r²SCAN, but within a quarter in three other functionals. The main method differed from 6 less certain values, among them Ru's only two, by a factor of 2.3 on average. We found no measurement for Rh, Ir or a compound.", "host": {"formula": "Ta", "structure": "bcc", "space group": "Im-3m (229)", "a, b and c in r²SCAN, Å": [3.305, 3.305, 3.305]}, "defects": [{"defect": "Ag on the Ta site", "the added resistivity in the dilute limit, in µΩ·cm per at.%, as a mean over directions": {"r²SCAN": 4.15, "PBEsol": 3.91, "RPBE": 4.17, "LAK": 4.91}, "the methods' range, as % of their mean": 23, "that resistivity from the small cell, in r²SCAN": {"relaxed": 4.02, "with the host's atoms left on their sites": 3.87, "relaxed, with spin–orbit coupling": 4.09}, "the relaxed defect, in r²SCAN": {"nearest atoms' distances from it, Å (and those of their sites in the perfect crystal)": ["8 Ta at 2.91 (2.86)", "6 Ta at 3.32 (3.31)"], "largest move of a host atom, Å": 0.05, "swelling of the crystal at a fixed number of sites, Å³, from the stress": -1.2, "Bader charge, e": -1.04}, "search": {"starts": 1}}], "series": ["The resistivity of Ag in place of an atom in conductors for wiring", "The resistivity of foreign atoms on the Ta site of Ta"], "structures, in r²SCAN": {"crystal": {"primitive vectors, Å": [[-1.6527, 1.6527, 1.6527], [1.6527, -1.6527, 1.6527], [1.6527, 1.6527, -1.6527]], "atoms, Å": ["Ta 0 0 0"], "supercell, in primitive vectors": [[6, 0, 0], [0, 6, 0], [0, 0, 6]]}, "Ag on the Ta site": {"place in the crystal, Å": [0.0, 0.0, 0.0], "nearest atoms, from there": ["Ag 0 0 0", "Ta 1.679 1.679 -1.679", "Ta -1.679 -1.679 1.679", "Ta 1.679 -1.679 1.679", "Ta -1.679 1.679 -1.679", "Ta -1.679 1.679 1.679", "Ta 1.679 1.679 1.679", "Ta 1.679 -1.679 -1.679", "Ta -1.679 -1.679 -1.679", "Ta 3.319 0 0", "Ta -3.319 0 0", "Ta 0 3.319 0", "Ta 0 0 3.319", "Ta 0 -3.319 0", "Ta 0 0 -3.319", "Ta 0 -3.298 3.298", "Ta 0 3.298 -3.298", "Ta -3.298 0 3.298", "Ta 3.298 3.298 0", "Ta 3.298 0 3.298", "Ta -3.298 3.298 0", "Ta 0 3.298 3.298", "Ta 0 -3.298 -3.298", "Ta 3.298 0 -3.298", "Ta 3.298 -3.298 0", "Ta -3.298 0 -3.298", "Ta -3.298 -3.298 0"]}}, "run_times": ["r²SCAN relaxation of the perfect crystal in our DFT code (1 atoms): 8 s on 8 vCPUs (AMD EPYC).", "r²SCAN relaxations from several starts, without symmetry, in our DFT code (64 atoms): 2,362 s on 16 vCPUs (Intel Xeon).", "r²SCAN search for lower electronic states in our DFT code (64 atoms): 2,057 s on 16 vCPUs (AMD EPYC).", "PBEsol stresses of the perfect crystal, for its volume, in our DFT code (1 atoms): 8 s on 8 vCPUs (AMD EPYC).", "PBEsol search for lower electronic states in our DFT code (64 atoms): 563 s on 16 vCPUs (Intel Xeon 6975P-C).", "RPBE stresses of the perfect crystal, for its volume, in our DFT code (1 atoms): 8 s on 8 vCPUs (AMD EPYC).", "RPBE search for lower electronic states in our DFT code (64 atoms): 451 s on 16 vCPUs (Intel Xeon).", "r²SCAN relaxation in our DFT code, in which at least one calculation stopped for want of memory: 402 s on 16 vCPUs (AMD EPYC 9R45).", "r²SCAN relaxation in our DFT code (216 atoms): 21 s on one H100.", "r²SCAN residual resistivity in our DFT code, in which at least one calculation stopped for want of memory: 724 s on 16 vCPUs (Intel Xeon 6975P-C).", "r²SCAN residual resistivity in our DFT code (216 atoms): 34 s on one H100.", "PBEsol residual resistivity in our DFT code, in which at least one calculation stopped for want of memory: 745 s on 16 vCPUs (AMD EPYC 9755).", "PBEsol residual resistivity in our DFT code (216 atoms): 29 s on one H100.", "RPBE residual resistivity in our DFT code, in which at least one calculation stopped for want of memory: 509 s on 16 vCPUs (Intel Xeon 6975P-C).", "RPBE residual resistivity in our DFT code (216 atoms): 35 s on one H100.", "LAK stresses of the perfect crystal, for its volume, in our DFT code (1 atoms): 8 s on 8 vCPUs (AMD EPYC).", "LAK residual resistivity in our DFT code, in which at least one calculation stopped for want of memory: 280 s on 16 vCPUs (Intel Xeon 6975P-C).", "LAK residual resistivity in our DFT code (216 atoms): 36 s on one H100.", "r²SCAN residual resistivity in our DFT code, 2 runs (64 atoms): 181 to 238 s each on 16 vCPUs (AMD EPYC 9755, Intel Xeon 6975P-C).", "r²SCAN+SOC residual resistivity in our DFT code, in which at least one calculation stopped for want of memory: 680 s on 16 vCPUs (Intel Xeon 6975P-C).", "r²SCAN+SOC residual resistivity in our DFT code (64 atoms): 37 s on one H100.", "r²SCAN single point on the perfect supercell in our DFT code, 2 runs (64 to 216 atoms): 75 to 311 s each on 16 vCPUs (Intel Xeon, Intel Xeon 6975P-C).", "PBEsol single point on the perfect supercell in our DFT code (216 atoms): 241 s on 16 vCPUs (Intel Xeon 6975P-C).", "RPBE single point on the perfect supercell in our DFT code (216 atoms): 141 s on 16 vCPUs (AMD EPYC).", "r²SCAN stresses of the perfect crystal, for its volume, in our DFT code (1 atoms): 9 s on 8 vCPUs (AMD EPYC)."]}